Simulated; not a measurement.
{"formula": "Ca3SbP", "space_group": "Pmmn", "property": "relaxed structure and formation energy", "method": {"name": "r²SCAN+rVV10", "program": "dft", "known_error": "On compounds with a large volume per atom in our tests, it missed measured formation enthalpies by 0.06 eV per atom and volumes by 1.7% on average. Its competing phases and elements may have used any of our builds. Put on one zero, their energies agreed within 0.13 meV per atom in nine of ten, but about one magnetic run in fifty ended in another state."}, "notes": ["A learned potential took the relaxation's first steps, and DFT finished it. No distortion of lower symmetry was looked for, except any that an order of spins or orbitals brings, so the crystal may be unstable against one.", "The values with spin–orbit coupling rest on a further run, with no atom moved. All the others leave it out.", "The hull is built from a list of measured and predicted phases of these elements, in the same method. Most of those were relaxed by a learned potential and then loosely by DFT, which in a few left the potential's cell as it was.", "A label such as Ca1 counts that element's sites, in the structure's order.", "The formation energy is relative to fcc Ca, rhombohedral Sb and black P (measured enthalpies usually start from red P or else from white P, which lies higher).", "Without spin–orbit coupling, a narrow gap in r²SCAN+rVV10 of a compound of Sb, Te, Hg or Tl can be too wide as well as too narrow."], "values": {"formation_energy_eV_per_atom": -1.283, "energy_above_hull_meV_per_atom": 0, "cohesive_energy_eV_per_atom": 3.88, "band_gap_eV": 1.03, "gap_is_direct": true, "least_direct_gap_eV": 1.03, "density_g_per_cm3": 3.17, "volume_Å3_per_atom": 28.57, "magnetic_order": "none", "formation_energy_with_spin_orbit_eV_per_atom": -1.283, "band_gap_with_spin_orbit_eV": 0.97, "least_direct_gap_with_spin_orbit_eV": 0.97, "dimensions_of_bonding": 3, "is_polar": false, "nearest_neighbours_Å": {"Ca–P": 2.88, "Ca–Sb": 3.02}, "neighbours": {"Ca1": "1 P at 2.88 Å and 4 Sb (2 at 3.02 and 2 at 3.61 Å)", "Ca2": "3 P (1 at 2.92 and 2 at 2.94 Å) and 2 Sb at 3.29 Å [CaP₃, with angles of 99 and 103°]", "Sb": "8 Ca (2 at 3.02, 4 at 3.29 and 2 at 3.61 Å)", "P": "7 Ca (1 at 2.88, 2 at 2.92 and 4 at 2.94 Å)"}, "shortest_distances_of_other_pairs_Å": {"Ca–Ca": 3.4}, "lowest_mixture_of_other_formulas": [{"formula": "Ca5Sb2P", "space_group": "Pnma", "share_of_atoms": 0.448, "formation_energy_eV_per_atom": -1.255, "structure_is_by_analogy": true}, {"formula": "Ca4P3", "space_group": "Pbam", "share_of_atoms": 0.336, "formation_energy_eV_per_atom": -1.353, "structure_is_by_analogy": true}, {"formula": "Ca16Sb11", "space_group": "P-42_1m", "share_of_atoms": 0.216, "formation_energy_eV_per_atom": -1.224, "structure_is_from": "Alexandria"}], "energy_above_that_mixture_meV_per_atom": -2}, "structure": {"origin_choice": 2, "cell": {"a": 4.484, "b": 7.081, "c": 8.998}, "sites": [["Ca", "2a", 0.25, 0.25, 0.0741], ["Ca", "4e", 0.25, 0.0103, 0.6591], ["Sb", "2b", 0.25, 0.75, 0.1515], ["P", "2a", 0.25, 0.25, 0.3947]], "relaxed_in": "r²SCAN+rVV10", "before_relaxation": {"source": "a calculated one from the Alexandria database", "space_group": "Pmmn", "origin_choice": 2, "cell": {"a": 4.525, "b": 7.129, "c": 9.02}, "sites": [["Ca", "2a", 0.25, 0.25, 0.074], ["Ca", "4e", 0.25, 0.0092, 0.659], ["Sb", "2b", 0.25, 0.75, 0.1524], ["P", "2a", 0.25, 0.25, 0.3945]]}}, "notes_on_the_results": {"notes": ["Through its 1 P, Ca1 shares corners with 6 Ca (Ca–P–Ca 81 to 144°). Through its 3 P, Ca2 shares edges with 3 Ca, and corners with 12 Ca (Ca–P–Ca 71 to 161°). That count leaves out Sb.", "Another structure of this formula, one from Alexandria in space group Pnma, lies 4 meV per atom below the crystal, which counts as a tie, and its volume is about 6% larger.", "No moments survive from a start with parallel spins.", "The band gap is direct, at Γ."]}, "run_times": {"relaxation_and_ground_state": ["The learned potential PET-MAD, first guess at the structure, which DFT may not use (10 atoms): 17 s on 4 vCPUs (AMD EPYC).", "r²SCAN+rVV10 single point, 3 runs (10 atoms): from 7 s (24 k-points) to 14 s (144 k-points) on 4 vCPUs (AMD EPYC), summing to 35 s.", "r²SCAN+rVV10 relaxation (10 atoms, 36 k-points, 5 steps): 13 s on 4 vCPUs (AMD EPYC).", "r²SCAN+rVV10 single point with band energies (10 atoms, 36 k-points, bands at 69 k-points): 9 s on 16 vCPUs (AMD EPYC).", "r²SCAN+rVV10 single point with band energies (10 atoms, 36 k-points, bands at 4 k-points): 8 s on 4 vCPUs (AMD EPYC).", "r²SCAN+rVV10+SOC single point with band energies (10 atoms, 24 k-points, bands at 12 k-points): 13 s on 16 vCPUs (AMD EPYC).", "Together these used 11 vCPU-minutes."]}}